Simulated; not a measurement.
{"material": "amorphous SiO₂/largely crystalline HfO₂ with an oxide layer of 75% Ti and 25% Dy", "family": "dipole layers between amorphous silica and largely crystalline hafnia", "design": {"dopant": "Dy", "codopant": "Ti", "share": 75}, "added_cations_1e14_per_cm2": {"Dy": 1.81, "Ti": 5.44}, "method": "Learned potentials made this structure. NEP89 quenched the two films, and PET-MAD relaxed them, and then, with every mass set to 25 u, melted the middle of the stack at 5000 K, held it at 3200 K for 4.5 ps, cooled it to 1400 K in 9 ps and then to 100 K, and relaxed it. r²SCAN in our DFT code at 500 eV (PAW, Γ point, dipole correction) then relaxed it for up to 12 steps, towards 0.12 eV/Å. Atoms tagged 0 stayed where the potentials put them, and those tagged 2 moved as one body. The undoped stacks' and crystalline oxides' values were calculated beforehand in our DFT code, with the same PAW files. A threshold shift is the vacuum step of a blank, which is the same stack with a layer of HfO₂, less this stack's. The learned potential is poor for open 4f shells, so it melted Y in place of Dy, and only the DFT relaxation tells the two apart. There Dy is trivalent, with its 4f electrons held in the core, so their levels are left out of the gap.", "check_against_measurements": "This method missed its check: for six elements, differences between mean shifts were 0.32 V off, where 0.25 was allowed and predicting no change gives 0.44. That supports a large change's direction, and not its size. The other quantities are unchecked. Measured with Dy alone, in other stacks: about −0.25 V from a 1 nm cap, of which an unknown share reached the interface (Van Elshocht et al., Journal of Vacuum Science and Technology B 27, 209, 2009). Measured with Ti alone, in other stacks: about +0.25 V for 1 nm of its oxide (Maeng et al., Applied Physics Letters 96, 082905, 2010).", "limits": "There is no silicon channel, gate metal or fixed charge, and the layer was put at the interface by hand. The potentials have no explicit long-range electrostatics. PET-MAD's energies favour large dipoles more than r²SCAN's do, so it probably exaggerates differences between layers. The slab's free faces can set its gap. The melt's height is fixed by an assumed volume for each oxide, which the added thickness mostly repeats.", "note": "This is one small glass. Its step scatters from glass to glass by 0.6 to 1.2 V, depending on the layer, so only the mean of many is a prediction. A state's shares are as our DFT code divides it among the atoms, and another division would give other shares.", "caution": "Some of these results are doubtful; see the notes after them.", "zero_of_the_shifts": "The blank only adds HfO₂ to HfO₂, which should shift nothing, yet its vacuum step lies 0.26 ± 0.05 V from that of the stack with no layer, for an unknown cause. So the zero of these shifts is unsure by about that much, and those from the blank were mostly more negative than the measured ones. This layer's mean shift is negative from the blank and positive from the stack with no layer, so the calculation doesn't show which way it moves a threshold.", "threshold_shift_of_all_cells_V": {"mean": -0.011, "standard_error": 0.064, "cells": 127, "mean_from_the_stack_with_no_layer": 0.257}, "r2SCAN": {"vacuum_step_hafnia_less_silica_eV": 0.02, "slab_gap_eV": 2.466, "highest_filled_state_shares": {"Si": 0.0, "O": 0.95, "Hf": 0.05, "Dy": 0.0, "Ti": 0.0}, "lowest_empty_state_shares": {"Si": 0.02, "O": 0.19, "Hf": 0.01, "Dy": 0.0, "Ti": 0.79}, "threshold_shift_V": -1.799, "largest_force_left_eV_per_angstrom": 0.057, "dopants": {"Dy": {"effective_coordination_number": 3.99, "oxygen_bond_angstrom": 2.155, "share_of_its_oxygens_on_Si": 0.44, "share_of_its_oxygens_on_Hf": 0.33}, "Ti": {"effective_coordination_number": 4.38, "oxygen_bond_angstrom": 1.87, "share_of_its_oxygens_on_Si": 0.38, "share_of_its_oxygens_on_Hf": 0.58}}, "Si_O_Si_bridges": 41, "oxygens_on_one_Si": 13, "O_O_bonds": 0}, "structure_from_the_learned_potentials": {"cell_angstrom": [10.5, 10.5, 29.0], "elements": "Si O O Si O O O O O O O O O O Si O O O O Si O Si O Si O O O Si O O Si O Si Si O O O O O Si O O Si Si Si Si Si O O O O O O Si Si O O O Si Si Si Si O O O O O O Si Si O O O O O Hf O O Hf Hf O O O Hf Hf O Hf O Hf O O Hf O O O O O O O O O O Hf Hf O Hf O Hf Hf Hf O O Hf O O O O O O O O Hf O O O O O O Hf O O Hf O Hf Hf O Hf O Hf Hf Hf O O O O Dy O O Ti O O O Ti Ti Dy O Ti O O Ti O Ti O O O O O", "tags": "01100000110010110111111101010010011001101110101111100110110000110000011012222112121222122211122222122121112111112111221112112121122211112221212211111111111111111111111", "positions_angstrom": [[5.218, 5.362, 7.973], [1.626, 6.183, 11.372], [8.904, 3.559, 9.343], [4.324, 3.213, 6.084], [1.137, 1.319, 5.9], [6.629, 0.207, 6.102], [0.399, 10.289, 8.054], [4.559, 6.758, 7.414], [3.09, 4.284, 10.133], [0.733, 0.495, 12.222], [2.836, 3.386, 5.442], [2.194, 7.564, 6.63], [0.677, 8.295, 10.108], [7.838, 1.337, 8.22], [1.868, 3.498, 9.331], [9.604, 6.111, 10.152], [4.456, 1.588, 6.213], [8.751, 8.922, 9.433], [0.276, 4.761, 20.221], [8.074, 2.334, 12.406], [5.664, 5.567, 9.493], [4.542, 9.674, 9.371], [4.132, 10.349, 10.714], [8.356, 7.448, 16.164], [0.028, 6.51, 5.482], [6.95, 10.034, 11.022], [10.154, 7.907, 7.635], [0.248, 6.956, 10.997], [5.563, 3.87, 5.208], [4.366, 4.037, 7.507], [0.179, 1.627, 11.22], [4.326, 9.26, 6.262], [7.028, 4.199, 5.91], [9.756, 4.909, 9.069], [9.965, 7.405, 12.341], [3.38, 8.829, 8.626], [7.637, 2.713, 6.118], [5.666, 8.35, 9.56], [9.714, 2.535, 12.224], [1.472, 2.885, 6.179], [4.272, 6.466, 11.359], [7.082, 7.274, 11.005], [7.385, 8.746, 10.278], [0.607, 7.782, 6.312], [3.016, 5.304, 11.476], [0.201, 0.11, 6.433], [8.759, 7.368, 13.424], [0.605, 7.902, 16.456], [9.608, 1.107, 10.113], [7.552, 0.995, 13.177], [3.865, 2.441, 15.98], [1.792, 2.91, 7.77], [9.182, 0.542, 6.121], [5.585, 6.838, 10.479], [8.373, 2.042, 9.583], [9.522, 5.233, 7.531], [7.064, 6.469, 15.897], [1.353, 2.382, 10.411], [10.381, 8.952, 8.867], [7.81, 1.194, 6.618], [5.103, 0.162, 6.654], [3.623, 8.076, 7.201], [0.824, 4.686, 9.211], [7.391, 2.259, 10.903], [5.194, 0.178, 8.262], [0.514, 9.245, 5.598], [6.644, 5.122, 7.205], [0.252, 3.848, 5.706], [9.777, 5.136, 5.944], [0.857, 0.629, 13.862], [3.069, 4.471, 12.86], [8.309, 4.967, 5.222], [2.389, 7.421, 18.112], [5.497, 8.569, 21.967], [5.498, 5.85, 21.783], [2.0, 7.105, 23.364], [1.999, 5.851, 21.783], [7.246, 7.291, 19.734], [8.998, 6.039, 19.66], [5.495, 1.849, 23.356], [3.568, 10.064, 20.086], [3.745, 0.556, 23.721], [7.822, 3.86, 16.041], [7.246, 9.687, 22.253], [0.247, 4.442, 22.27], [1.994, 3.324, 21.974], [0.312, 8.691, 18.211], [7.244, 2.997, 23.79], [8.994, 1.849, 23.359], [8.997, 3.328, 21.978], [5.593, 4.98, 17.873], [0.345, 3.391, 18.548], [4.629, 9.399, 13.742], [7.246, 8.251, 23.787], [1.99, 0.601, 21.77], [9.001, 5.856, 21.789], [8.994, 0.602, 21.77], [1.999, 8.571, 21.966], [0.264, 9.902, 20.151], [0.245, 2.996, 23.792], [5.495, 0.598, 21.769], [3.889, 7.354, 19.999], [3.747, 4.439, 22.263], [1.859, 0.722, 19.707], [5.384, 7.588, 17.867], [5.497, 6.165, 19.651], [3.748, 8.253, 23.785], [2.086, 6.128, 19.691], [7.324, 3.596, 18.076], [1.704, 6.244, 16.314], [8.786, 7.331, 17.74], [3.75, 4.738, 19.823], [5.498, 7.103, 23.366], [9.137, 9.935, 18.227], [5.676, 10.152, 18.085], [5.517, 2.398, 17.914], [7.244, 0.555, 23.726], [3.75, 5.808, 23.738], [7.52, 9.966, 20.133], [5.393, 4.937, 14.684], [0.201, 7.209, 19.591], [3.748, 9.688, 22.249], [8.135, 1.989, 18.913], [10.44, 2.513, 16.896], [7.248, 5.808, 23.743], [2.39, 2.434, 18.684], [8.998, 8.574, 21.975], [1.586, 4.981, 18.025], [3.823, 3.573, 17.809], [5.497, 3.324, 21.971], [0.255, 5.809, 23.746], [1.994, 1.849, 23.357], [6.628, 0.724, 15.604], [5.02, 6.269, 16.238], [3.795, 8.925, 18.483], [1.907, 9.963, 18.135], [0.249, 9.69, 22.251], [0.242, 0.555, 23.726], [9.0, 7.106, 23.371], [7.282, 8.948, 18.442], [7.247, 4.442, 22.268], [1.472, 2.133, 14.193], [3.745, 2.997, 23.787], [0.252, 8.252, 23.785], [3.409, 7.375, 15.462], [5.408, 0.339, 12.355], [7.826, 9.003, 16.147], [0.735, 4.966, 15.23], [3.359, 9.182, 14.901], [7.179, 4.691, 19.982], [9.342, 7.125, 14.934], [1.77, 9.922, 14.36], [7.138, 4.884, 14.56], [3.256, 3.021, 14.184], [10.006, 3.267, 15.061], [8.135, 8.903, 13.522], [8.103, 10.341, 14.645], [3.464, 5.034, 16.447], [9.127, 4.607, 18.266], [9.028, 0.637, 19.74], [7.707, 6.164, 13.299], [5.262, 0.905, 16.716], [3.914, 10.032, 16.414], [4.194, 1.97, 13.263], [0.104, 1.853, 19.829], [9.833, 0.615, 14.574], [7.753, 3.539, 13.394]]}, "structure_after_r2SCAN": {"cell_angstrom": [10.5, 10.5, 29.0], "elements": "Si O O Si O O O O O O O O O O Si O O O O Si O Si O Si O O O Si O O Si O Si Si O O O O O Si O O Si Si Si Si Si O O O O O O Si Si O O O Si Si Si Si O O O O O O Si Si O O O O O Hf O O Hf Hf O O O Hf Hf O Hf O Hf O O Hf O O O O O O O O O O Hf Hf O Hf O Hf Hf Hf O O Hf O O O O O O O O Hf O O O O O O Hf O O Hf O Hf Hf O Hf O Hf Hf Hf O O O O Dy O O Ti O O O Ti Ti Dy O Ti O O Ti O Ti O O O O O", "tags": "01100000110010110111111101010010011001101110101111100110110000110000011012222112121222122211122222122121112111112111221112112121122211112221212211111111111111111111111", "positions_angstrom": [[5.218, 5.362, 7.973], [1.745, 6.183, 11.319], [9.111, 3.558, 9.309], [4.324, 3.213, 6.084], [1.137, 1.319, 5.9], [6.629, 0.207, 6.102], [0.399, 10.289, 8.054], [4.559, 6.758, 7.414], [3.213, 4.37, 10.044], [0.868, 0.768, 12.183], [2.836, 3.386, 5.442], [2.194, 7.564, 6.63], [0.831, 8.294, 9.973], [7.838, 1.337, 8.22], [1.946, 3.633, 9.261], [9.734, 6.117, 10.197], [4.456, 1.588, 6.213], [8.815, 8.903, 9.459], [0.747, 5.405, 20.031], [8.119, 2.612, 12.285], [5.738, 5.606, 9.468], [4.555, 9.669, 9.365], [4.19, 10.348, 10.716], [8.769, 7.896, 16.062], [0.028, 6.51, 5.482], [7.048, 10.15, 10.895], [10.154, 7.907, 7.635], [0.424, 7.017, 10.931], [5.563, 3.87, 5.208], [4.366, 4.037, 7.507], [0.212, 1.835, 11.19], [4.326, 9.26, 6.262], [7.028, 4.199, 5.91], [9.881, 4.963, 9.053], [10.325, 7.702, 12.25], [3.38, 8.829, 8.626], [7.637, 2.713, 6.118], [5.736, 8.388, 9.513], [9.757, 2.824, 12.129], [1.472, 2.885, 6.179], [4.337, 6.594, 11.27], [7.128, 7.338, 11.021], [7.434, 8.792, 10.278], [0.607, 7.782, 6.312], [3.164, 5.387, 11.392], [0.201, 0.11, 6.433], [9.183, 7.7, 13.38], [1.094, 8.464, 16.277], [9.663, 1.171, 10.136], [7.748, 1.224, 13.029], [4.22, 2.957, 15.882], [1.792, 2.91, 7.77], [9.182, 0.542, 6.121], [5.667, 6.899, 10.424], [8.447, 2.083, 9.535], [9.522, 5.233, 7.531], [7.538, 6.882, 15.765], [1.361, 2.612, 10.375], [10.381, 8.952, 8.867], [7.81, 1.194, 6.618], [5.103, 0.162, 6.654], [3.623, 8.076, 7.201], [0.984, 4.883, 9.03], [7.419, 2.398, 10.786], [5.194, 0.178, 8.262], [0.514, 9.245, 5.598], [6.644, 5.122, 7.205], [0.252, 3.848, 5.706], [9.777, 5.136, 5.944], [1.117, 0.929, 13.796], [3.332, 4.612, 12.777], [8.309, 4.967, 5.222], [2.876, 8.039, 17.93], [6.005, 9.246, 21.78], [6.006, 6.528, 21.596], [2.508, 7.782, 23.177], [2.507, 6.528, 21.596], [7.739, 7.927, 19.597], [9.502, 6.653, 19.47], [6.003, 2.526, 23.169], [4.063, 10.708, 19.899], [4.253, 1.234, 23.534], [8.295, 4.27, 15.81], [7.754, 10.364, 22.066], [0.755, 5.119, 22.083], [2.502, 4.002, 21.787], [0.827, 9.316, 18.004], [7.751, 3.674, 23.603], [9.502, 2.527, 23.172], [9.504, 4.005, 21.79], [6.113, 5.561, 17.734], [0.811, 4.001, 18.395], [5.117, 9.744, 13.641], [7.754, 8.928, 23.599], [2.498, 1.278, 21.582], [9.509, 6.533, 21.602], [9.501, 1.28, 21.583], [2.507, 9.249, 21.779], [0.749, 10.548, 19.947], [0.752, 3.673, 23.605], [6.003, 1.276, 21.582], [4.385, 7.984, 19.827], [4.254, 5.116, 22.076], [2.357, 1.349, 19.528], [5.886, 8.182, 17.704], [6.001, 6.798, 19.48], [4.256, 8.93, 23.598], [2.561, 6.769, 19.507], [7.825, 4.188, 17.923], [2.172, 6.789, 16.15], [9.25, 7.881, 17.612], [4.242, 5.369, 19.631], [6.005, 7.78, 23.178], [9.617, 10.521, 18.019], [6.136, 10.74, 17.954], [6.02, 2.993, 17.702], [7.751, 1.232, 23.538], [4.258, 6.485, 23.55], [8.026, 10.622, 19.938], [5.757, 5.523, 14.556], [0.698, 7.853, 19.401], [4.256, 10.365, 22.062], [8.674, 2.619, 18.722], [10.978, 3.037, 16.763], [7.756, 6.485, 23.556], [2.873, 3.08, 18.563], [9.506, 9.251, 21.788], [1.996, 5.621, 17.868], [4.337, 4.169, 17.721], [6.005, 4.001, 21.784], [0.763, 6.486, 23.559], [2.501, 2.526, 23.17], [7.08, 1.211, 15.505], [5.499, 6.828, 16.104], [4.276, 9.524, 18.332], [2.409, 10.591, 17.948], [0.756, 10.367, 22.064], [0.75, 1.232, 23.539], [9.508, 7.784, 23.184], [7.77, 9.541, 18.294], [7.754, 5.119, 22.081], [1.691, 2.452, 14.095], [4.252, 3.674, 23.599], [0.76, 8.93, 23.598], [3.856, 7.869, 15.297], [5.586, 0.652, 12.144], [8.174, 9.434, 16.019], [1.283, 5.431, 15.066], [3.801, 9.654, 14.778], [7.708, 5.319, 19.795], [9.81, 7.596, 14.875], [2.171, 10.314, 14.217], [7.466, 5.189, 14.383], [3.496, 3.258, 14.144], [10.478, 3.79, 14.973], [8.436, 9.16, 13.392], [8.393, 10.662, 14.497], [3.947, 5.629, 16.42], [9.611, 5.216, 18.031], [9.556, 1.236, 19.558], [8.33, 6.348, 13.227], [5.717, 1.445, 16.586], [4.392, 10.547, 16.242], [4.39, 2.129, 13.266], [0.605, 2.486, 19.682], [10.118, 0.87, 14.517], [7.529, 3.825, 13.099]]}, "notes_on_the_results": {"known_limit": "Where our DFT code holds a lanthanide's 4f shell in the core, it uses pslibrary's PAW files with an added f projector. That projector was set by agreement with VASP, so a repeat in VASP isn't wholly independent. "}, "run_times": ["melt and quench of 2 cells with the learned potential PET-MAD, 64 runs (167 atoms): 2,048 to 5,146 s each on 4 vCPUs (AMD EPYC, Intel Xeon).", "r²SCAN relaxation in our DFT code, 127 runs (167 atoms): 100 to 1,174 s each on 16 vCPUs (AMD EPYC, Intel Xeon).", "HSE06 single point in our DFT code, 4 runs (167 atoms): 507 to 1,115 s each on 16 vCPUs (AMD EPYC, Intel Xeon)."]}